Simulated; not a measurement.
{"capacitor": "A film of polar (Pca2₁) Hf₀.₅Zr₀.₅O₂ (001), 8 cation planes thick, at the polar bulk's lattice, between Mo(111) electrodes", "model": "It's a periodic stack at 0 K, which starts as one domain with abrupt, coherent interfaces, though the search may move their outermost anions. One slab of the electrode joins the film's top to the next image's bottom, which shorts the capacitor. The cell's area is 79.2 Å², each plane has 6 of the film's cations, and the electrodes are strained onto it. The alloy is one ordered arrangement, with the same composition in every layer, so its gap can differ from a random alloy's. Unless a change is named, the film starts stoichiometric, with each face ending in half of a plane of O, one for each outermost cation. Polarisation is counted from the cubic fluorite's, with every O kept between its two planes of cations.", "method": "Plane-wave PAW DFT in VASP 6.6.1 at 520 eV, with 3 irreducible k-points, Gaussian smearing of 0.15 eV and no spin. For each face the learned potential PET-MAD proposed structures, from a basin-hopping search of the registry and the outermost atoms' places, at one orientation of the electrode. Where it found several low ones, they were ranked by three DFT steps each, in a film of 6 cation planes whose middle was held as in the bulk. The whole stack's atoms and its third cell vector were then relaxed in r²SCAN+rVV10, with PET-MAD proposing the steps. Every other method is a single point on that structure. A barrier is the distance from the Fermi level to the film's band edge, extrapolated to its outermost cations along the straight line of the electrostatic potential at its middle's atoms, whose slope is the field. In a polar (001) fluorite that line is fitted with a tail from each face, which falls to 31% a plane, so its field is the one that the middle would have without the faces' distortions. r²SCAN+rVV10's edges are those of a crystal that repeats the film's middle, on a Γ-centred mesh and without spin–orbit coupling. Each other method's edges are those, moved by its difference from r²SCAN+rVV10 in the bulk. r²SCAN+rVV10, PBEsol, LDA and RPBE, whose gaps are too small, are each self-consistent in the whole stack, as is TASK, whose gap is wider. The values with HSE06's edges keep r²SCAN+rVV10's potential and Fermi level in the stack. The polarisation is the Berry phase of the crystal that repeats the middle, and the displacement field adds the electrons' response to the film's field, by PBEsol's optical permittivity. A layer's offset is null where it lacks a fifth or more of the bulk's anions. A contact is a pair within 1.2 times the sum of its covalent radii, and isn't a bond where anions lie between two metals.", "known_errors": "These ideal interfaces miss our marks against measured ones, which are rough, oxidised and full of defects. Our 52 barriers with HSE06's edges are a mean of 0.6 eV (28%) off, counting three that we couldn't calculate as wholly wrong, and their changes between electrodes 0.47 eV (94%), with 71% of signs right. In GaN the Fermi level always came out too near the valence band, by up to 1.2 eV. In our own tests, HSE06 in the whole stack differed from its edges alone by a mean of 0.15 eV, and by up to 0.7 (25%). An electrode twice as thick moved two stacks' barriers by up to 0.07 eV (3%), and Quantum ESPRESSO matched VASP's PBEsol barriers to a mean of 0.01 eV (under 1%). The barriers' changes on switching also miss our mark. Eight are a mean of 0.7 eV (130%) from measured ones, which is worse than guessing no change. SrRuO₃'s screening length on BaTiO₃ is 2.1 and 3.4 times two measured ones. An electrode twice as thick moved two stacks' changes by 0.05 eV (14 and 10%). Faces of nearly the same energy can have very different barriers, and the search can miss a lower one. Between HfO₂, Hf₀.₅Zr₀.₅O₂ and ZrO₂ on one electrode, beyond the usual shift between those films, 30% of the barriers differed by over 0.25 eV (14% of their mean), and the worst by 2.5 eV, which can reverse the change on switching. So such a difference may come from the face that was found, and not from the film or electrode.", "numerical_checks": "The relaxation took 10 DFT points, and left a largest force of 0.033 eV/Å. With the faces' tails fitted, r²SCAN+rVV10's voltage across the film, as the top's barrier less the bottom's, is 1.10 V, where a plain line gives 0.79. A single point with spin ended with no moment over 0.05 µB. A finer k-mesh moves PBEsol's barriers by up to 0.005 eV (0.1% of its gap), and the voltage across the film from 1.023 to 1.015 V (by 1%).", "doubts": ["The electrode is strained by up to 6.3%."], "the_film's_bulk": {"lattice": "stress-free", "atoms_in_its_cell": 12, "that_cell's_r²SCAN+rVV10_edges_A": [5.245, 5.035, 5.057], "angles_deg": [90.0, 90.0, 90.0], "gaps_eV": {"r²SCAN+rVV10": 4.59, "PBEsol": 4.03, "LDA": 3.97, "RPBE": 4.14, "TASK": 5.33, "HSE06": 5.75}, "the_polar_phase's_r²SCAN+rVV10_polarisation_across_the_film_uC_per_cm2": 54.7, "its_PBEsol_optical_permittivity": 5.22}, "the_electrodes": {"crystal": "bcc Mo", "face": "Mo(111)", "r²SCAN+rVV10_bulk_a_b_c_A": [3.14, 3.14, 3.14], "principal_strains_to_fit_the_film_percent": [-0.9, -6.3], "atomic_planes": 9, "atoms_in_its_first_plane": {"Mo": 5}}, "on_switching": {"about": "The downward state is the upward one inverted. Each polarity has its own lowest interfaces, so these include any change in their bonding or registry, which a real electrode may not follow. The effective screening length is ε₀ times the barrier's change over the displacement field's, and is negative where that bonding outweighs the imperfect screening.", "either_electrode": {"electron_barrier_with_the_polarisation_pointing_away_less_towards_it_eV": {"r²SCAN+rVV10": -1.1, "PBEsol": -1.02, "LDA": -1.02, "RPBE": -1.05, "TASK": -1.22, "the_methods_agree_in_sign": "yes", "PBEsol_on_a_finer_k-mesh": -1.02}, "r²SCAN+rVV10_effective_screening_length_A": -0.072}}, "polarised_upwards": {"outcome": "It stays polar, with 118% of the bulk's polarisation across its middle.", "between_the_outermost_cation_planes_A": 17.5, "barriers_at_the_bottom_and_top_eV": {"HSE06's edges on r²SCAN+rVV10's line-up": {"for_electrons": [1.71, 2.81], "for_holes": [4.07, 2.97]}, "r²SCAN+rVV10": {"for_electrons": [1.29, 2.39], "for_holes": [3.34, 2.24]}, "PBEsol": {"for_electrons": [1.07, 2.1], "for_holes": [2.98, 1.96]}, "LDA": {"for_electrons": [1.02, 2.05], "for_holes": [2.98, 1.96]}, "RPBE": {"for_electrons": [1.12, 2.17], "for_holes": [3.05, 2.0]}, "TASK": {"for_electrons": [1.52, 2.75], "for_holes": [3.83, 2.61]}, "PBEsol_on_a_finer_k-mesh": {"for_electrons": [1.08, 2.09], "for_holes": [2.98, 1.97]}}, "upward_field_in_the_film_MV_per_cm": {"r²SCAN+rVV10": 6.3, "PBEsol": 5.8, "LDA": 5.8, "RPBE": 6.0, "TASK": 7.0}, "r²SCAN+rVV10_in_the_middle": {"upward_polarisation_of_its_structure_at_no_field_uC_per_cm2": 64.4, "upward_displacement_field_uC_per_cm2": 67.3, "strain_across_the_film_percent": -0.4}, "r²SCAN+rVV10_cation_planes_from_the_bottom": {"height_A": [0.0, 2.51, 5.04, 7.57, 10.09, 12.6, 15.09, 17.5], "cations'_offset_above_their_layer's_anions_A": [null, 0.33, 0.33, 0.34, 0.34, 0.35, 0.37, null], "that_offset_in_the_bulk_A": [0.29, 0.29, 0.29, 0.29, 0.29, 0.29, 0.29, 0.29], "states_at_the_Fermi_level_per_eV_and_cation": [0.065, 0.0032, 0.00018, 1.9e-05, 5.3e-05, 0.00084, 0.0096, 0.19], "cations'_mean_Bader_charge_e": [2.55, 2.67, 2.67, 2.67, 2.67, 2.67, 2.67, 2.31]}, "r²SCAN+rVV10_interfaces": {"bottom": {"outermost_cations_to_the_electrode's_first_plane_A": 2.92, "that_plane's_buckling_A": 0.11, "outermost_non-metals'_heights_beyond_those_cations_A": {"O": [1.06, 1.08, 1.12, 1.4, 1.7, 1.74]}, "contacts_from_the_film_to_the_electrode": [{"pair": "O–Mo", "per_nm2": 11.4, "shortest_and_mean_A": [1.94, 2.13]}, {"pair": "Hf–Mo", "per_nm2": 8.8, "shortest_and_mean_A": [3.22, 3.65]}, {"pair": "Zr–Mo", "per_nm2": 8.8, "shortest_and_mean_A": [3.47, 3.64]}], "Bader_charge_of_the_electrode's_nearer_half_e_per_nm2": 2.97, "outermost_non-metals'_mean_Bader_charges_e": {"O": -1.26}, "search": "PET-MAD relaxed 192 structures, and DFT tried 4. In J/m² over the chosen one they had 0.00, 0.04, 0.05, 0.06 in r²SCAN+rVV10, roughly, and 0.00, 0.02, 0.03, 0.03 on PET-MAD."}, "top": {"outermost_cations_to_the_electrode's_first_plane_A": 2.07, "that_plane's_buckling_A": 0.17, "outermost_non-metals'_heights_beyond_those_cations_A": {"O": [0.07, 0.09, 0.15, 0.16, 0.16, 0.7]}, "contacts_from_the_film_to_the_electrode": [{"pair": "O–Mo", "per_nm2": 8.8, "shortest_and_mean_A": [2.02, 2.15]}, {"pair": "Hf–Mo", "per_nm2": 18.9, "shortest_and_mean_A": [2.8, 3.4]}, {"pair": "Zr–Mo", "per_nm2": 16.4, "shortest_and_mean_A": [2.81, 3.28]}], "Bader_charge_of_the_electrode's_nearer_half_e_per_nm2": -0.65, "outermost_non-metals'_mean_Bader_charges_e": {"O": -1.28}, "search": "PET-MAD relaxed 192 structures, and DFT tried 4. In J/m² over the chosen one they had 0.00, 0.08, 0.09, 0.17 in r²SCAN+rVV10, roughly, and 0.00, 0.10, 0.12, 0.13 on PET-MAD."}}, "r²SCAN+rVV10_structure": {"formula": "O96Zr24Hf24Mo45", "cell_A": [[5.247, 5.035, 0.0], [-5.242, 10.07, 0.0], [-3.302, -0.618, 29.84]], "only_these_atoms_are_printed": "those from 0.7 Å inside the outermost cations' planes to 3.7 Å outside", "atoms_x_y_z_A": "Mo -4.48 9.72 -3.69; Mo 1.79 3.65 -3.69; Mo 2.88 7.64 -3.67; Mo -1.39 6.60 -3.65; Mo -1.99 9.05 -2.97; Mo -0.94 12.99 -2.96; Mo 1.11 5.96 -2.93; Mo 0.03 2.06 -2.87; Mo 1.98 9.91 -2.87; O -0.64 6.05 -1.74; O -4.58 10.47 -1.70; O 1.02 3.65 -1.40; O -1.27 13.56 -1.12; O -1.64 8.87 -1.08; O 1.46 9.36 -1.06; Hf -0.11 5.01 -0.11; Zr 2.35 7.68 -0.04; Zr 2.42 2.71 0.01; Hf -0.19 9.96 0.02; Hf 5.02 5.01 0.03; Zr -2.71 7.59 0.09; O 3.32 5.97 0.57; O 0.70 11.71 0.59; O -1.90 11.05 0.63; O 0.72 6.69 0.68; Hf 0.03 7.54 17.37; Zr 2.69 5.12 17.44; Zr -2.45 10.07 17.50; Hf 0.18 12.80 17.52; Hf 0.26 2.65 17.56; O 2.02 7.06 17.57; Zr -2.46 5.02 17.59; O -0.42 5.57 17.59; O -3.08 7.01 17.64; O -3.07 11.99 17.66; O 4.63 5.86 17.66; O -0.57 11.01 18.19; Mo 1.81 7.96 19.49; Mo 0.22 4.96 19.53; Mo -2.00 11.91 19.58; Mo -2.82 7.66 19.58; Mo 4.55 5.62 19.66; Mo 0.44 10.92 20.24; Mo 2.58 4.14 20.40; Mo -1.32 3.09 20.44; Mo -3.64 10.01 20.44; Mo -0.55 7.16 20.50"}}, "notes_on_the_results": {"doubts": ["In this stack, the top electrode's plane 1, counted from the film, rearranged, with atoms 0.4 Å (rms) from its crystal's sites."]}, "run_times": ["r²SCAN+rVV10 relaxation of the film's bulk crystal in VASP (12 atoms): 974 s on 32 vCPUs (AMD EPYC).", "r²SCAN+rVV10, PBEsol, LDA, RPBE, TASK band edges of the film's bulk crystal in VASP (12 atoms): 110 s on 32 vCPUs (AMD EPYC).", "HSE06 band edges of the film's bulk crystal in VASP (12 atoms): 2,856 s on 32 vCPUs (AMD EPYC).", "r²SCAN+rVV10 Berry phases and PBEsol optical permittivity of the film's bulk crystal in VASP (12 atoms): 1,084 s on 32 vCPUs (AMD EPYC).", "r²SCAN+rVV10 relaxation of an electrode's bulk crystal in VASP (2 atoms): 164 s on 16 vCPUs (AMD EPYC).", "search for an interface's structure with the learned potential PET-MAD, 2 runs (117 atoms): 525 to 765 s each on 32 vCPUs (AMD EPYC, Intel Xeon).", "first relaxation of a capacitor with the learned potential PET-MAD, 8 runs (153 to 189 atoms): 16 to 42 s each on 8 vCPUs (AMD EPYC, Intel Xeon).", "r²SCAN+rVV10 relaxation of a capacitor in VASP, with steps from PET-MAD, 8 runs (153 to 189 atoms): 2,852 to 11,162 s each on 32 vCPUs (AMD EPYC, Intel Xeon).", "r²SCAN+rVV10 single point of a capacitor in VASP, with Bader charges by critic2 (189 atoms): 2,040 s on 32 vCPUs (AMD EPYC).", "PBEsol, LDA, RPBE single points of a capacitor in VASP (189 atoms): 2,766 s on 32 vCPUs (AMD EPYC).", "PBEsol single point of a capacitor in VASP (189 atoms): 1,329 s on 32 vCPUs (Intel Xeon).", "r²SCAN+rVV10 single point of a capacitor with spin in VASP (189 atoms): 6,425 s on 32 vCPUs (Intel Xeon).", "TASK single point of a capacitor in VASP (189 atoms): 2,470 s on 32 vCPUs (Intel Xeon).", "r²SCAN+rVV10 band edges and Berry phase of a crystal that repeats the film's middle in VASP (12 atoms): 105 s on 32 vCPUs (AMD EPYC)."]}